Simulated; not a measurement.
{"formula": "Ge3O4", "space_group": "Pbam", "property": "surface energy and band edges", "of": {"face": "(1 0 0)", "termination": "GeO, with O at 0.52 Å beneath it as cut"}, "method": {"name": "r²SCAN on a slab, with HSE06 for the band edges that are marked so", "program": "dft", "known_error": "In our tests on ten faces, ionisation energies were on average 0.4 eV off in HSE06 and 0.8 in r²SCAN, and up to 1.1 and 1.7 too low (MgO), and seven faces' affinities 0.3 and 0.4 eV off on average, and up to 0.9 and 1.2; the surface energy is untested."}, "notes": ["The cut breaks 9.3 Ge–O (2.01 Å) bonds per nm², for the two new faces together.", "The slab is bare and stoichiometric. A learned potential (PET-OMat) chose its cut and starting positions, from which r²SCAN relaxed it, with its middle held. A reconstruction may have been missed.", "The remaining notes are on the crystal's structure and ground state.", "The gap in r²SCAN is typically 20 to 30% too narrow, by our tests."], "caution": "The crystal's structure or ground state is in some doubt; see the notes after the results.", "structure": {"cell": {"a": 8.448, "b": 7.383, "c": 2.903}, "sites": [["Ge", "2a", 0, 0, 0], ["Ge", "4h", 0.1616, 0.3553, 0.5], ["O", "4g", 0.1638, 0.1777, 0], ["O", "4h", 0.1014, 0.8758, 0.5]], "relaxed_in": "r²SCAN", "starting_structure": "a guess, made by putting other elements into another crystal's structure, and relaxing or resizing it with learned potentials", "slab": {"atoms": 42, "thickness_A": 25.3, "surface_cell": {"a": 2.9, "b": 7.38, "gamma": 90.0}}}, "values": {"surface_energy_J_per_m2": 0.43, "ionisation_energy_eV": 5.77, "electron_affinity_eV": 3.89, "ionisation_energy_hse06_eV": 6.02, "electron_affinity_hse06_eV": 3.69, "gap_at_face_eV": 1.88, "tensile_surface_stress_averaged_over_directions_N_per_m": -1.2, "outer_atoms_move_out_from_slab_middle_A": {"O": -0.02, "Ge": -0.52}}, "ground_state": {"method": "r²SCAN", "program": "dft", "energy_above_hull_meV_per_atom": 173, "magnetic_order": "none"}, "notes_on_the_results": {"notes": ["Relaxing forms new Ge–O bonds of 2.04 Å in place of severed ones.", "The remaining notes are on the crystal's structure and ground state.", "The crystal's relaxation moved far from the starting structure.", "Another structure of this formula, one built by analogy with a form of Pb₃O₄, in space group P4_2/mbc, lies 73 meV per atom below the crystal."]}, "run_times": {"this_property": ["The learned potential PET-OMat, first guess at the structure, which DFT may not use (14 atoms): 10 s on 4 vCPUs (AMD EPYC).", "The learned potential PET-OMat, screening and relaxations of candidate slabs, 3 runs (at most 128 atoms): from 63 s (1 face) to 6.4 min (13 faces) on 16 vCPUs (AMD EPYC), summing to 10 min.", "r²SCAN relaxation in a fixed cell, 6 runs (cell with vacuum): from 11 s (28 atoms, 12 k-points, 8 steps) to 36 s (42 atoms, 18 k-points, 7 steps) on 16 vCPUs, summing to 2.4 min.", "r²SCAN single point, 10 runs: from 10 s (14 atoms, 63 k-points) to 51 s (42 atoms, 21 k-points, cell with vacuum) on 4 vCPUs (Intel Xeon), summing to 4.4 min.", "r²SCAN single point, 2 runs (42 atoms, cell with vacuum): 17 s (14 k-points) and 23 s (21 k-points) on 16 vCPUs (Intel Xeon).", "r²SCAN single point with band energies, 3 runs (42 atoms, cell with vacuum): from 85 s (14 k-points, bands at 27 k-points) to 2.8 min (21 k-points, bands at 34 k-points) on 16 vCPUs (Intel Xeon), summing to 6.0 min.", "r²SCAN single point with band energies, 2 runs (14 atoms, bands at 1 k-point): 9 s (63 k-points) and 10 s (48 k-points) on 4 vCPUs (Intel Xeon).", "HSE06 single point with band energies (14 atoms, 48 k-points, bands at 3 k-points): 16 s on 16 vCPUs (AMD EPYC).", "HSE06 single point, 3 runs (28 atoms, 10 k-points, cell with vacuum): 57 to 80 s each on 16 vCPUs (Intel Xeon), summing to 3.3 min.", "Together these used 6.4 vCPU-hours.", "These runs were for 3 cuts of its faces together."]}}